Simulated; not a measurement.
{"formula": "Fe3Ir", "space_group": "P4/mmm", "property": "magnetic ground state among collinear orders", "method": {"name": "r²SCAN", "program": "dft", "known_error": "On metals of V to Ni other than oxides and halides in our tests, it told rightly whether a magnet has a net moment or is an antiferromagnet in 82 of 96, made strong magnets' net moments 14% too large on average, and gave moments to 13 of 22 that have no magnetic order. Its competing phases and elements may have used any of our builds. Put on one zero, their energies agreed within 0.13 meV per atom in nine of ten, but about one magnetic run in fifty ended in another state."}, "notes": ["The moments are spins alone, and a site's is that within a sphere whose radius is about 0.4 of its atom's shortest bond.", "A label such as Fe1 counts that element's sites, in the structure's order.", "The values with spin–orbit coupling rest on a further run, with no atom moved and the spins started along c. All the others leave it out.", "Moments that are too large can reverse the polarisation's sign, as they do in iron.", "r²SCAN puts the magnetic metals Cr, Fe and Co too low in energy beside many of their compounds, so one that has been made can seem unstable, most of all where that element is among its competing phases.", "In our tests r²SCAN made most magnetic metals' net moments too large, a few by over half. A weak moment can be several times too large, and even a large one may not be real.", "The magnetic orders were compared without spin–orbit coupling, which is strong on Ir, and can change which is lowest."], "caution": "Some of these results are doubtful; see the notes after them.", "structure": {"cell": {"a": 2.931, "c": 5.899}, "sites": [["Fe", "1a", 0, 0, 0], ["Fe", "2h", 0.5, 0.5, 0.239], ["Ir", "1b", 0, 0, 0.5]], "relaxed_in": "r²SCAN", "starting_structure": "a calculated one from the Alexandria database"}, "values": {"magnetic_order": "ferromagnetic", "kind_of_order_is_decided_in_this_method": true, "net_moment_μB_per_formula_unit": 9.59, "magnetisation_T": 2.2, "site_moments_μB": {"Fe1": 2.85, "Fe2": 3.13, "Ir": 0.84}, "spin_polarisation_at_fermi_level_percent": -23, "with_spin_orbit": {"sizes_of_spin_moments_μB": {"Fe": {"from": 2.85, "to": 3.11}, "Ir": 0.82}, "net_spin_moment_μB_per_formula_unit": 9.54}, "without_it_on_the_same_k_points": {"sizes_of_spin_moments_μB": {"Fe": {"from": 2.85, "to": 3.13}, "Ir": 0.84}, "net_spin_moment_μB_per_formula_unit": 9.58}, "list_of_orders": [{"order": "parallel spins", "energy_meV_per_magnetic_atom": 0}, {"order": "spins opposed in none of the Fe1–Fe2 pairs at 2.51 Å, none of the Fe2–Fe2 pairs at 2.82 Å and all at 3.08 Å", "energy_meV_per_magnetic_atom": 52}, {"order": "spins opposed in 1/4 of the Fe1–Fe2 pairs at 2.51 Å, none of the Fe2–Fe2 pairs at 2.82 Å and none at 3.08 Å", "energy_meV_per_magnetic_atom": 185}, {"order": "spins opposed in all of the Fe1–Fe2 pairs at 2.51 Å, none of the Fe2–Fe2 pairs at 2.82 Å and all at 3.08 Å", "energy_meV_per_magnetic_atom": 482}]}, "ground_state": {"method": "r²SCAN", "program": "dft", "energy_above_hull_meV_per_atom": 19}, "notes_on_the_results": {"notes": ["By their coarse meshes of k-points, the list's energies can be several meV off.", "The polarisation is averaged over about 0.1 eV, and is negative since it favours the minority spin.", "The crystal lies 19 meV per atom above another structure of this formula, one built by analogy with a form of Fe₃Co, in space group P4/mmm too but with its atoms arranged differently.", "This is the lowest state found from 17 collinear starts. The list's distances and energies, per Fe, are from rougher runs with fewer k-points, on the structure relaxed from parallel spins. With the two compared states relaxed and with the full k-points, the best other state lies 52 meV per Fe higher. The list leaves out further states, from +239 up."]}}